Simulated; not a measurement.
{"formula": "SrIn2NpF8", "space_group": "Pmmm", "property": "relaxed structure and formation energy", "method": {"name": "r²SCAN", "program": "dft", "known_error": "On compounds of Pa to Cm in our tests, with or without rVV10, it missed over 50 measured formation enthalpies by 0.07 to 0.08 eV per atom and 147 volumes by 2.2% on average."}, "notes": ["A learned potential took the relaxation's first steps, and DFT finished it. No distortion of lower symmetry was looked for, except any that an order of spins or orbitals brings, so the crystal may be unstable against one.", "The values with spin–orbit coupling rest on a further run, with no atom moved and the spins started along c. All the others leave it out. With Pa to Cm we haven't tested the coupling's effect on the formation energy against measurement, and it can differ much between functionals and between programs.", "The hull is built from a list of measured and predicted phases of these elements, in the same method. Most of those were relaxed by a learned potential and then loosely by DFT, which in a few left the potential's cell as it was.", "In our tests the cohesive energies of Th to Cm missed by up to 1 eV per atom.", "A label such as F1 counts that element's sites, in the structure's order.", "Our list of phases has no other structure of this formula, so none was compared.", "A partly filled 5f shell has several states in r²SCAN, and a calculation can end in one that is up to 0.1 eV per atom above the lowest, with another gap and another ranking of the magnetic orders.", "The moments on neptunium are the spins alone, without the orbital moment, which opposes the spin and is usually as large or larger. The real moments on neptunium, and their order, may be quite different, or they may vanish.", "Neptunium has no stable isotope, so this crystal is radioactive.", "r²SCAN can choose the wrong magnetic order, or give one to a crystal that really has none."], "caution": "Some of these results are doubtful; see the notes after them.", "structure": {"cell": {"a": 3.984, "b": 6.597, "c": 8.063}, "sites": [["Sr", "1a", 0, 0, 0], ["In", "2t", 0.5, 0.5, 0.2325], ["Np", "1c", 0, 0, 0.5], ["F", "2o", 0.5, 0.2281, 0], ["F", "2p", 0.5, 0.1853, 0.5], ["F", "4u", 0, 0.1967, 0.2761]], "relaxed_in": "r²SCAN", "before_relaxation": {"source": "a calculated one from the Alexandria database", "space_group": "Pmmm", "cell": {"a": 4.038, "b": 6.625, "c": 8.191}, "sites": [["Sr", "1a", 0, 0, 0], ["In", "2t", 0.5, 0.5, 0.2345], ["Np", "1c", 0, 0, 0.5], ["F", "2o", 0.5, 0.2264, 0], ["F", "2p", 0.5, 0.1849, 0.5], ["F", "4u", 0, 0.1982, 0.2792]]}}, "values": {"formation_energy_eV_per_atom": -3.291, "energy_above_hull_meV_per_atom": 127, "cohesive_energy_eV_per_atom": 4.79, "band_gap_eV": 0.84, "gap_is_direct": true, "least_direct_gap_eV": 0.84, "density_g_per_cm3": 5.53, "volume_Å3_per_atom": 17.66, "magnetic_order": "ferromagnetic", "kind_of_order_is_decided_in_this_method": false, "net_moment_μB_per_formula_unit": 3.0, "formation_energy_with_spin_orbit_eV_per_atom": -3.287, "band_gap_with_spin_orbit_eV": 0.93, "dimensions_of_bonding": 3, "is_polar": false, "nearest_neighbours_Å": {"Np–F": 2.22, "Sr–F": 2.5, "In–F": 2.59}, "neighbours": {"Sr": "8 F (4 at 2.50 and 4 at 2.58 Å) [SrF₈ cube]", "In": "8 F (2 at 2.59, 4 at 2.85 and 2 at 2.99 Å) [distorted InF₈ cube]", "Np": "8 F (4 at 2.22 and 4 at 2.34 Å) [NpF₈ cube]", "F1": "2 Sr at 2.50 Å and 2 In at 2.59 Å", "F2": "2 Np at 2.34 Å (117° apart) and 2 In at 2.99 Å", "F3": "1 Np at 2.22 Å, 1 Sr at 2.58 Å and 2 In at 2.85 Å"}, "shortest_distances_of_other_pairs_Å": {"In–In": 3.75, "Sr–Sr": 3.98, "Np–Np": 3.98}, "lowest_mixture_of_other_formulas": [{"formula": "Sr2InF7", "space_group": "P2_1/c", "share_of_atoms": 0.417, "formation_energy_eV_per_atom": -3.703, "structure_is_from": "the Materials Project"}, {"formula": "NpF3", "space_group": "P6_3cm", "share_of_atoms": 0.333, "formation_energy_eV_per_atom": -4.219, "structure_is_by_analogy": true}, {"formula": "InF2", "space_group": "C2/c", "share_of_atoms": 0.188, "formation_energy_eV_per_atom": -2.498, "structure_is_from": "Alexandria"}, {"formula": "In", "share_of_atoms": 0.062}], "energy_above_that_mixture_meV_per_atom": 127}, "notes_on_the_results": {"notes": ["Through its 8 F, Sr shares edges with 2 Sr, 8 In and 2 Np. Through its 8 F, In shares edges with 4 Sr, 4 In and 4 Np. Through its 8 F, Np shares edges with 2 Sr, 8 In and 2 Np.", "The formation energy is relative to fcc Sr (ferromagnetic in r²SCAN, unlike the real metal; the moments lower that metal by about 8 meV per Sr atom), tetragonal In, α-Np and F₂ molecules.", "The magnetic order is undecided, since the lowest states are too close to rank with confidence.", "The gap depends on the order: in r²SCAN and on the same k-points, another state, with opposed spins and no net moment, has a gap that is 0.05 eV wider.", "The band gap is direct, at the zone-boundary point k = (0.5, 0.5, 0). Both edges of the gap belong to the majority spin. The conduction bands are as low at the zone-boundary point k = (0.5, 0, 0.5), to within 0.01 eV. r²SCAN puts the filled 5f levels of neptunium too high and the empty ones too low, so the real gap may be much wider than r²SCAN's, as it was by 1.5 to 2 eV in our tests of three dioxides. Here k is in the reciprocal axes of the conventional cell."]}, "run_times": {"relaxation_and_ground_state": ["The learned potential PET-OMat, first guess at the structure, which DFT may not use (12 atoms): 7 s on 4 vCPUs (AMD EPYC).", "r²SCAN single point, 6 runs (12 atoms): from 12 s (90 k-points, light settings) to 28 s (96 k-points, spin-polarised, light settings) on 4 vCPUs (AMD EPYC), summing to 2.0 min.", "r²SCAN single point, 8 runs (spin-polarised): from 11 s (24 atoms, 48 k-points, light settings) to 26 s (12 atoms, 256 k-points) on 16 vCPUs, summing to 2.4 min.", "r²SCAN relaxation, 3 runs (spin-polarised): from 22 s (24 atoms, 100 k-points, 2 steps) to 63 s (12 atoms, 90 k-points, 9 steps) on 16 vCPUs, summing to 2.2 min.", "r²SCAN single point with band energies, 3 runs (12 atoms, 200 k-points, spin-polarised): from 10 s (bands at 7 k-points) to 26 s (bands at 138 k-points) on 16 vCPUs, summing to 57 s.", "r²SCAN single point with band energies (12 atoms, 60 k-points, bands at 15 k-points, spin-polarised): 26 s on 4 vCPUs (AMD EPYC).", "r²SCAN+SOC single point with band energies (12 atoms, 60 k-points, bands at 15 k-points): 1.9 min on 16 vCPUs (Intel Xeon).", "Together these used 2.1 vCPU-hours."]}}